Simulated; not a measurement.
{"formula": "C10H18N8NiO2", "space_group": "P-1", "property": "Bader charges", "method": {"name": "r²SCAN+rVV10, with Bader's analysis of the density", "program": "our DFT code", "known_error": "In our tests on over 100 crystals, our DFT code's and VASP's mean charges of an element differed by 0.01 e in the median, and by about 0.3 e at most, in perchlorates, where our DFT code's match a calculation with all the electrons."}, "notes": ["Sites are numbered by element in the order of the structure's list, and are given only where an element's atoms differ by 0.05 e or more.", "A Bader charge is not an oxidation state: in a salt it's usually smaller, and in an alloy it also counts how the atoms share the space.", "Our own script averages the atoms' charges, and gives any maximum of the density on a bond between two like atoms of a non-metal or metalloid to those atoms."], "caution": "The crystal's structure or ground state is in some doubt; see the notes after the results.", "structure": {"cell": {"a": 6.601, "b": 6.716, "c": 7.728, "alpha": 74.09, "beta": 82, "gamma": 80.77}, "sites": [["Ni", "1a", 0, 0, 0], ["C", "2i", 0.1302, 0.2451, 0.3849], ["C", "2i", 0.2614, 0.4045, 0.405], ["C", "2i", 0.2875, 0.0682, 0.3416], ["C", "2i", 0.3689, 0.9141, 0.8337], ["C", "2i", 0.4484, 0.3885, 0.267], ["O", "2i", 0.1615, 0.3692, 0.92], ["N", "2i", 0.1932, 0.1864, 0.9089], ["N", "2i", 0.2048, 0.8231, 0.9121], ["N", "2i", 0.3697, 0.1213, 0.8311], ["N", "2i", 0.4642, 0.1755, 0.2479], ["H", "2i", 0.0287, 0.189, 0.507], ["H", "2i", 0.0364, 0.3141, 0.2726], ["H", "2i", 0.1795, 0.5626, 0.378], ["H", "2i", 0.2023, 0.6713, 0.9159], ["H", "2i", 0.2334, 0.9878, 0.2549], ["H", "2i", 0.3103, 0.3623, 0.5411], ["H", "2i", 0.3329, 0.9509, 0.4642], ["H", "2i", 0.4268, 0.5016, 0.1369], ["H", "2i", 0.4093, 0.5868, 0.6891]], "relaxed_in": "r²SCAN+rVV10", "starting_structure": "a measured one from the Crystallography Open Database"}, "values": {"mean_charges_e": {"Ni": 0.95, "C": 0.47, "O": -0.55, "N": -0.75, "H": 0.08}, "charges_of_unlike_sites_e": {"C1": 0.01, "C2": 0.01, "C3": 0.34, "C4": 1.66, "C5": 0.33, "N1": 0.14, "N2": -1.28, "N3": -0.6, "N4": -1.28, "H1": 0.01, "H2": 0.05, "H3": 0.02, "H4": 0.46, "H5": 0.05, "H6": 0.04, "H7": 0.03, "H8": 0.05, "H9": 0.05}, "mean_basin_volumes_Å3": {"Ni": 13.1, "C": 7.6, "O": 15.0, "N": 12.0, "H": 6.0}}, "ground_state": {"method": "r²SCAN+rVV10", "program": "our DFT code", "energy_above_hull_meV_per_atom": 242, "magnetic_order": "none"}, "notes_on_the_results": {"notes": ["The remaining notes are on the crystal's structure and ground state.", "In our tests on crystals of molecules, so narrow a gap in r²SCAN+rVV10 was typically 40 to 50% narrower than HSE06's."]}, "run_times": {"this_property": ["Our DFT code, r²SCAN+rVV10 single point with Bader charges (39 atoms, 140 k-points): 26 s on 16 vCPUs (Intel Xeon)."]}}